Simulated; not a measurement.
{"formula": "Sc2Pt2Ga3Ge", "space_group": "Cm", "property": "Bader charges", "method": {"name": "r²SCAN, with Bader's analysis of the density", "program": "our DFT code", "known_error": "In our tests on over 100 crystals, our DFT code's and VASP's mean charges of an element differed by 0.01 e in the median, and by about 0.3 e at most, in perchlorates, where our DFT code's match a calculation with all the electrons."}, "notes": ["Sites are numbered by element in the order of the structure's list, and are given only where an element's atoms differ by 0.05 e or more.", "A Bader charge is not an oxidation state: in a salt it's usually smaller, and in an alloy it also counts how the atoms share the space.", "Our own script averages the atoms' charges, and gives any maximum of the density on a bond between two like atoms of a non-metal or metalloid to those atoms.", "Electrons between the atoms, as in an electride, count as an atom's unless the density has a maximum there.", "The values leave out spin–orbit coupling."], "structure": {"cell": {"a": 9.777, "b": 4.231, "c": 6.509, "beta": 90.41}, "sites": [["Sc", "2a", 0, 0, 0], ["Sc", "2a", 0.1676, 0, 0.4987], ["Pt", "2a", 0.2858, 0, 0.9958], ["Pt", "2a", 0.8803, 0, 0.5043], ["Ga", "2a", 0.456, 0, 0.2956], ["Ga", "2a", 0.7095, 0, 0.799], ["Ga", "2a", 0.7127, 0, 0.202], ["Ge", "2a", 0.457, 0, 0.7036]], "relaxed_in": "r²SCAN", "starting_structure": "a calculated one from the Open Quantum Materials Database"}, "values": {"mean_charges_e": {"Sc": 1.6, "Pt": -1.64, "Ga": 0.1, "Ge": -0.23}, "charges_of_unlike_sites_e": {"Pt1": -1.68, "Pt2": -1.6, "Ga1": 0.07, "Ga2": 0.16, "Ga3": 0.08}, "mean_basin_volumes_Å3": {"Sc": 11.3, "Pt": 23.7, "Ga": 15.6, "Ge": 17.8}}, "ground_state": {"method": "r²SCAN", "program": "our DFT code", "energy_above_hull_meV_per_atom": 14, "magnetic_order": "none"}, "run_times": {"this_property": ["Our DFT code, r²SCAN single point with Bader charges (8 atoms, 648 k-points): 21 s on 16 vCPUs (AMD EPYC)."]}}